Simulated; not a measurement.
{"material": "amorphous Si₀.₆In₀.₄O₁.₈ on 4H-SiC", "family": "amorphous insulators on GaN and silicon carbide", "design": {"channel": "4H-SiC", "host": "Si", "guest": "In", "share": 0.4, "nitrogen": 0}, "what": "one periodic stack of amorphous Si₀.₆In₀.₄O₁.₈ and 4H-SiC(0001), with two interfaces", "formula": "In16C120H24O84Si144", "method": "Quenched from the melt with the learned potential PET-MAD, and partly relaxed in r²SCAN with the channel's inner planes held. The barriers use this stack's line-up, HSE06 edges for the channel, and dielectric-dependent PBE0 edges for the vibrating glass. The channel is two mirrored halves, whose backs are capped with hydrogen and face each other across a gap.", "check_against_measurements": {"summary": "Barriers for holes were compared with 18 photoemission values from three groups, mostly of simple oxides on GaN. A change of insulator within one group's values was 0.63 eV off, against 1.03 eV for predicting no change, but among the metal oxides alone it was hardly better than predicting no change. Barriers for electrons failed the same check (1.6 eV off, no better than no change), and oxynitrides, the interface's own dipole and the other properties are unchecked.", "properties": {"barrier for holes": {"bar": "missed, with an error in a change of 0.63 eV, where 0.5 was allowed and predicting no change gives 1.03", "least_change_taken_as_resolved": "0.65 eV"}}, "failed": {"barrier for electrons": "an error in a change of 1.63 eV, against a bar of 0.50 and 1.60 for predicting no change"}}, "known_limit": "Against 12 measured cases on GaN and SiC, ten of this method's conduction edges were within about 0.8 eV, as often high as low. MgO's was about 3 eV too low, and that of an oxide of Al and Ti 1.5 eV too high. So a change in the barrier for electrons between insulators was no better than predicting none.", "caveats": ["By our own rule, a cell is partly crystallised if its cations' strongest Bragg peak is over half a perfect crystal's. Glassy ones have 0.15 to 0.4 of it, and some lie between.", "The hybrid's gaps of these glasses can miss those of real films by about 2 eV either way. Silica's is 9.9 eV against a measured 8.9 (Afanas'ev and Stesmans, 2000), and MgO's barriers on GaN are 2.3 eV for holes and 0.1 for electrons, against a measured 1.2 and 2.8 (Supardan and colleagues, 2019)."], "against_photoemission": "This very pair wasn't compared. In the check's SiO₂ on 4H-SiC, the insulator's conduction edge over the channel's valence edge is 0.13 eV above one group's measured value, and the barrier for holes is 0.88 eV above one group's measured value. This design may miss by another amount.", "quench_ps": 13.8, "partly_crystallised": false, "strongest_bragg_peak_of_the_cations": 0.229, "barriers_ev": {"electrons": 0.256, "holes": 2.364}, "r2scan_gap_at_one_k_point_ev": 1.611, "largest_force_left_ev_angstrom": 0.049, "structure_from_learned_potential": {"lattice_angstrom": [[9.228, 5.328, 0.0], [-9.228, 5.328, 0.0], [0.0, 0.0, 48.25]], "sites_fractional": [["Si", 0.0003, 0.5046, 0.5674], ["Si", 0.1665, 0.833, 0.5682], ["Si", 0.0004, 0.0014, 0.5665], ["Si", 0.1709, 0.3381, 0.5684], ["Si", 0.3301, 0.6667, 0.567], ["Si", 0.3339, 0.1725, 0.5693], ["Si", 0.4994, 0.5018, 0.5675], ["Si", 0.6629, 0.8345, 0.5674], ["Si", 0.5029, 0.9997, 0.5691], ["Si", 0.6724, 0.3393, 0.5687], ["Si", 0.8339, 0.6687, 0.566], ["Si", 0.837, 0.168, 0.5697], ["C", 0.1652, 0.6688, 0.5541], ["C", 0.3354, 0.0041, 0.5572], ["C", 0.1684, 0.1697, 0.5549], ["C", 0.3344, 0.5017, 0.5541], ["C", 0.4984, 0.8347, 0.5542], ["C", 0.5022, 0.3345, 0.5558], ["C", 0.6658, 0.6687, 0.5552], ["C", 0.8326, 0.0004, 0.5549], ["C", 0.6689, 0.1691, 0.5566], ["C", 0.834, 0.5016, 0.5535], ["C", 0.0019, 0.8354, 0.5544], ["C", 0.0027, 0.3367, 0.5562], ["Si", 0.166, 0.6669, 0.5155], ["Si", 0.3339, 0.0011, 0.5166], ["Si", 0.1674, 0.1675, 0.5158], ["Si", 0.3333, 0.5, 0.5156], ["Si", 0.4998, 0.8338, 0.5156], ["Si", 0.5002, 0.333, 0.5161], ["Si", 0.666, 0.667, 0.5157], ["Si", 0.8329, 0.0002, 0.5159], ["Si", 0.6671, 0.1671, 0.5166], ["Si", 0.8333, 0.4998, 0.5152], ["Si", 0.0005, 0.8334, 0.5155], ["Si", 0.0006, 0.3339, 0.5164], ["C", 0.1667, 0.5, 0.5028], ["C", 0.3333, 0.8333, 0.5028], ["C", 0.1667, 1.0, 0.5028], ["C", 0.3333, 0.3333, 0.5028], ["C", 0.5, 0.6667, 0.5028], ["C", 0.5, 0.1667, 0.5028], ["C", 0.6667, 0.5, 0.5028], ["C", 0.8333, 0.8333, 0.5028], ["C", 0.6667, 1.0, 0.5028], ["C", 0.8333, 0.3333, 0.5028], ["C", 0.0, 0.6667, 0.5028], ["C", 0.0, 0.1667, 0.5028], ["Si", 0.1667, 0.5, 0.4636], ["Si", 0.3333, 0.8333, 0.4636], ["Si", 0.1667, 1.0, 0.4636], ["Si", 0.3333, 0.3333, 0.4636], ["Si", 0.5, 0.6667, 0.4636], ["Si", 0.5, 0.1667, 0.4636], ["Si", 0.6667, 0.5, 0.4636], ["Si", 0.8333, 0.8333, 0.4636], ["Si", 0.6667, 1.0, 0.4636], ["Si", 0.8333, 0.3333, 0.4636], ["Si", 0.0, 0.6667, 0.4636], ["Si", 0.0, 0.1667, 0.4636], ["C", 0.1667, 0.6667, 0.4505], ["C", 0.3333, 0.0, 0.4505], ["C", 0.1667, 0.1667, 0.4505], ["C", 0.3333, 0.5, 0.4505], ["C", 0.5, 0.8333, 0.4505], ["C", 0.5, 0.3333, 0.4505], ["C", 0.6667, 0.6667, 0.4505], ["C", 0.8333, 0.0, 0.4505], ["C", 0.6667, 0.1667, 0.4505], ["C", 0.8333, 0.5, 0.4505], ["C", 0.0, 0.8333, 0.4505], ["C", 0.0, 0.3333, 0.4505], ["Si", 0.1667, 0.6667, 0.4114], ["Si", 0.3333, 0.0, 0.4114], ["Si", 0.1667, 0.1667, 0.4114], ["Si", 0.3333, 0.5, 0.4114], ["Si", 0.5, 0.8333, 0.4114], ["Si", 0.5, 0.3333, 0.4114], ["Si", 0.6667, 0.6667, 0.4114], ["Si", 0.8333, 0.0, 0.4114], ["Si", 0.6667, 0.1667, 0.4114], ["Si", 0.8333, 0.5, 0.4114], ["Si", 0.0, 0.8333, 0.4114], ["Si", 0.0, 0.3333, 0.4114], ["C", 1.0, 0.5, 0.3985], ["C", 0.1667, 0.8333, 0.3985], ["C", 0.0, 0.0, 0.3985], ["C", 0.1667, 0.3333, 0.3985], ["C", 0.3333, 0.6667, 0.3985], ["C", 0.3333, 0.1667, 0.3985], ["C", 0.5, 0.5, 0.3985], ["C", 0.6667, 0.8333, 0.3985], ["C", 0.5, 1.0, 0.3985], ["C", 0.6667, 0.3333, 0.3985], ["C", 0.8333, 0.6667, 0.3985], ["C", 0.8333, 0.1667, 0.3985], ["Si", 1.0, 0.5, 0.3592], ["Si", 0.1667, 0.8333, 0.3592], ["Si", 0.0, 0.0, 0.3592], ["Si", 0.1667, 0.3333, 0.3592], ["Si", 0.3333, 0.6667, 0.3592], ["Si", 0.3333, 0.1667, 0.3592], ["Si", 0.5, 0.5, 0.3592], ["Si", 0.6667, 0.8333, 0.3592], ["Si", 0.5, 1.0, 0.3592], ["Si", 0.6667, 0.3333, 0.3592], ["Si", 0.8333, 0.6667, 0.3592], ["Si", 0.8333, 0.1667, 0.3592], ["C", 0.1667, 0.6667, 0.3462], ["C", 0.3333, 0.0, 0.3462], ["C", 0.1667, 0.1667, 0.3462], ["C", 0.3333, 0.5, 0.3462], ["C", 0.5, 0.8333, 0.3462], ["C", 0.5, 0.3333, 0.3462], ["C", 0.6667, 0.6667, 0.3462], ["C", 0.8333, 0.0, 0.3462], ["C", 0.6667, 0.1667, 0.3462], ["C", 0.8333, 0.5, 0.3462], ["C", 0.0, 0.8333, 0.3462], ["C", 0.0, 0.3333, 0.3462], ["H", 0.1667, 0.6667, 0.324], ["H", 0.3333, 0.0, 0.324], ["H", 0.1667, 0.1667, 0.324], ["H", 0.3333, 0.5, 0.324], ["H", 0.5, 0.8333, 0.324], ["H", 0.5, 0.3333, 0.324], ["H", 0.6667, 0.6667, 0.324], ["H", 0.8333, 0.0, 0.324], ["H", 0.6667, 0.1667, 0.324], ["H", 0.8333, 0.5, 0.324], ["H", 0.0, 0.8333, 0.324], ["H", 0.0, 0.3333, 0.324], ["Si", 0.9988, 0.5023, 0.0016], ["Si", 0.1662, 0.833, 0.0009], ["Si", 0.9999, 0.0065, 0.9993], ["Si", 0.1666, 0.3354, 0.0016], ["Si", 0.3289, 0.6672, 0.0012], ["Si", 0.3316, 0.1673, 0.9994], ["Si", 0.5018, 0.4998, 0.9991], ["Si", 0.6608, 0.8361, 0.9978], ["Si", 0.5009, 1.0, 0.9986], ["Si", 0.6652, 0.3347, 0.0003], ["Si", 0.8288, 0.6647, 0.9988], ["Si", 0.8352, 0.1707, 0.0012], ["C", 0.1644, 0.668, 0.0149], ["C", 0.3338, 0.0007, 0.0122], ["C", 0.1657, 0.1673, 0.0136], ["C", 0.3354, 0.5017, 0.0122], ["C", 0.4975, 0.8337, 0.0129], ["C", 0.498, 0.3329, 0.0132], ["C", 0.6655, 0.6704, 0.0119], ["C", 0.831, 1.0, 0.0123], ["C", 0.6663, 0.1678, 0.0123], ["C", 0.8318, 0.5016, 0.0135], ["C", 0.9976, 0.8357, 0.0108], ["C", 0.0003, 0.3367, 0.0143], ["Si", 0.1664, 0.6671, 0.0531], ["Si", 0.3339, 0.0001, 0.0518], ["Si", 0.1664, 0.1665, 0.0524], ["Si", 0.3343, 0.5003, 0.052], ["Si", 0.4998, 0.8335, 0.052], ["Si", 0.4995, 0.3333, 0.0521], ["Si", 0.6664, 0.6677, 0.0515], ["Si", 0.8328, 0.9994, 0.0519], ["Si", 0.6663, 0.1668, 0.0519], ["Si", 0.8329, 0.5004, 0.0524], ["Si", 0.9991, 0.8338, 0.0516], ["Si", 0.9999, 0.3339, 0.0528], ["C", 0.1667, 0.5, 0.0651], ["C", 0.3333, 0.8333, 0.0651], ["C", 0.1667, 1.0, 0.0651], ["C", 0.3333, 0.3333, 0.0651], ["C", 0.5, 0.6667, 0.0651], ["C", 0.5, 0.1667, 0.0651], ["C", 0.6667, 0.5, 0.0651], ["C", 0.8333, 0.8333, 0.0651], ["C", 0.6667, 1.0, 0.0651], ["C", 0.8333, 0.3333, 0.0651], ["C", 0.0, 0.6667, 0.0651], ["C", 0.0, 0.1667, 0.0651], ["Si", 0.1667, 0.5, 0.1044], ["Si", 0.3333, 0.8333, 0.1044], ["Si", 0.1667, 1.0, 0.1044], ["Si", 0.3333, 0.3333, 0.1044], ["Si", 0.5, 0.6667, 0.1044], ["Si", 0.5, 0.1667, 0.1044], ["Si", 0.6667, 0.5, 0.1044], ["Si", 0.8333, 0.8333, 0.1044], ["Si", 0.6667, 1.0, 0.1044], ["Si", 0.8333, 0.3333, 0.1044], ["Si", 0.0, 0.6667, 0.1044], ["Si", 0.0, 0.1667, 0.1044], ["C", 0.1667, 0.6667, 0.1174], ["C", 0.3333, 0.0, 0.1174], ["C", 0.1667, 0.1667, 0.1174], ["C", 0.3333, 0.5, 0.1174], ["C", 0.5, 0.8333, 0.1174], ["C", 0.5, 0.3333, 0.1174], ["C", 0.6667, 0.6667, 0.1174], ["C", 0.8333, 0.0, 0.1174], ["C", 0.6667, 0.1667, 0.1174], ["C", 0.8333, 0.5, 0.1174], ["C", 0.0, 0.8333, 0.1174], ["C", 0.0, 0.3333, 0.1174], ["Si", 0.1667, 0.6667, 0.1566], ["Si", 0.3333, 0.0, 0.1566], ["Si", 0.1667, 0.1667, 0.1566], ["Si", 0.3333, 0.5, 0.1566], ["Si", 0.5, 0.8333, 0.1566], ["Si", 0.5, 0.3333, 0.1566], ["Si", 0.6667, 0.6667, 0.1566], ["Si", 0.8333, 0.0, 0.1566], ["Si", 0.6667, 0.1667, 0.1566], ["Si", 0.8333, 0.5, 0.1566], ["Si", 0.0, 0.8333, 0.1566], ["Si", 0.0, 0.3333, 0.1566], ["C", 1.0, 0.5, 0.1695], ["C", 0.1667, 0.8333, 0.1695], ["C", 0.0, 0.0, 0.1695], ["C", 0.1667, 0.3333, 0.1695], ["C", 0.3333, 0.6667, 0.1695], ["C", 0.3333, 0.1667, 0.1695], ["C", 0.5, 0.5, 0.1695], ["C", 0.6667, 0.8333, 0.1695], ["C", 0.5, 1.0, 0.1695], ["C", 0.6667, 0.3333, 0.1695], ["C", 0.8333, 0.6667, 0.1695], ["C", 0.8333, 0.1667, 0.1695], ["Si", 1.0, 0.5, 0.2087], ["Si", 0.1667, 0.8333, 0.2087], ["Si", 0.0, 0.0, 0.2087], ["Si", 0.1667, 0.3333, 0.2087], ["Si", 0.3333, 0.6667, 0.2087], ["Si", 0.3333, 0.1667, 0.2087], ["Si", 0.5, 0.5, 0.2087], ["Si", 0.6667, 0.8333, 0.2087], ["Si", 0.5, 1.0, 0.2087], ["Si", 0.6667, 0.3333, 0.2087], ["Si", 0.8333, 0.6667, 0.2087], ["Si", 0.8333, 0.1667, 0.2087], ["C", 0.1667, 0.6667, 0.2218], ["C", 0.3333, 0.0, 0.2218], ["C", 0.1667, 0.1667, 0.2218], ["C", 0.3333, 0.5, 0.2218], ["C", 0.5, 0.8333, 0.2218], ["C", 0.5, 0.3333, 0.2218], ["C", 0.6667, 0.6667, 0.2218], ["C", 0.8333, 0.0, 0.2218], ["C", 0.6667, 0.1667, 0.2218], ["C", 0.8333, 0.5, 0.2218], ["C", 0.0, 0.8333, 0.2218], ["C", 0.0, 0.3333, 0.2218], ["H", 0.1667, 0.6667, 0.244], ["H", 0.3333, 0.0, 0.244], ["H", 0.1667, 0.1667, 0.244], ["H", 0.3333, 0.5, 0.244], ["H", 0.5, 0.8333, 0.244], ["H", 0.5, 0.3333, 0.244], ["H", 0.6667, 0.6667, 0.244], ["H", 0.8333, 0.0, 0.244], ["H", 0.6667, 0.1667, 0.244], ["H", 0.8333, 0.5, 0.244], ["H", 0.0, 0.8333, 0.244], ["H", 0.0, 0.3333, 0.244], ["Si", 0.0536, 0.1748, 0.8926], ["O", 0.649, 0.8363, 0.6015], ["O", 0.3641, 0.2777, 0.7685], ["O", 0.6017, 0.7927, 0.7969], ["O", 0.4521, 0.3686, 0.7017], ["Si", 0.0966, 0.8878, 0.8298], ["O", 0.8882, 0.9939, 0.7892], ["Si", 0.3837, 0.9067, 0.8523], ["O", 0.4392, 0.7866, 0.6439], ["O", 0.6912, 0.6242, 0.6727], ["Si", 0.3634, 0.4222, 0.6822], ["In", 0.1631, 0.9176, 0.6967], ["O", 0.8548, 0.4206, 0.7692], ["O", 0.4455, 0.813, 0.923], ["O", 0.3272, 0.1947, 0.6048], ["O", 0.6454, 0.8481, 0.964], ["In", 0.2196, 0.7092, 0.632], ["O", 0.3191, 0.6624, 0.5997], ["O", 0.5903, 0.2903, 0.7879], ["O", 0.3338, 0.5261, 0.845], ["O", 0.5417, 0.9618, 0.6994], ["O", 0.1629, 0.67, 0.922], ["O", 0.9216, 0.8466, 0.6484], ["O", 0.5054, 0.0515, 0.8667], ["O", 0.0949, 0.1364, 0.6504], ["O", 0.6931, 0.4756, 0.7353], ["O", 0.4828, 0.4833, 0.6013], ["Si", 0.3407, 0.3538, 0.6166], ["Si", 0.0619, 0.1799, 0.6807], ["In", 0.515, 0.5105, 0.8492], ["O", 0.253, 0.7806, 0.7128], ["O", 0.625, 0.7305, 0.8488], ["O", 0.5138, 0.9968, 0.9651], ["In", 0.9119, 0.5208, 0.8546], ["O", 0.7132, 0.0006, 0.8379], ["O", 0.4068, 0.2931, 0.8268], ["In", 0.756, 0.1519, 0.7054], ["O", 0.0866, 0.3117, 0.8237], ["O", 0.6591, 0.2279, 0.7319], ["Si", 0.6646, 0.4908, 0.9523], ["O", 0.86, 0.1786, 0.9676], ["In", 0.8891, 0.0444, 0.6305], ["O", 0.7535, 0.8416, 0.7044], ["Si", 0.8882, 0.9562, 0.723], ["O", 0.0745, 0.8918, 0.7958], ["In", 0.0744, 0.5855, 0.695], ["O", 0.3002, 0.6625, 0.9678], ["O", 0.2974, 0.7801, 0.8752], ["Si", 0.8417, 0.5208, 0.6139], ["Si", 0.4107, 0.9201, 0.7231], ["O", 0.524, 0.4963, 0.9654], ["Si", 0.0045, 0.1904, 0.9541], ["O", 0.6632, 0.4767, 0.9197], ["Si", 0.4675, 0.3339, 0.7955], ["O", 0.7987, 0.7146, 0.7856], ["O", 0.9087, 0.1742, 0.6775], ["Si", 0.7898, 0.3994, 0.7387], ["O", 0.3658, 0.386, 0.6492], ["O", 0.0387, 0.0463, 0.7028], ["O", 0.7075, 0.519, 0.8656], ["O", 0.7005, 0.0373, 0.9216], ["In", 0.7095, 0.1111, 0.8813], ["O", 0.1288, 0.076, 0.8999], ["O", 0.9858, 0.5187, 0.6015], ["O", 0.1495, 0.3232, 0.968], ["Si", 0.8576, 0.6925, 0.6641], ["In", 0.2027, 0.0307, 0.9361], ["O", 0.6878, 0.97, 0.6469], ["In", 0.6295, 0.6011, 0.7143], ["O", 0.7426, 0.3216, 0.8875], ["O", 0.0041, 0.0001, 0.6003], ["O", 0.4408, 0.8365, 0.8295], ["O", 0.1605, 0.812, 0.9664], ["O", 0.0205, 0.2238, 0.9221], ["Si", 0.5807, 0.9273, 0.9422], ["O", 0.3264, 0.1652, 0.9661], ["O", 0.8682, 0.5637, 0.6461], ["Si", 0.6291, 0.666, 0.7819], ["O", 0.4654, 0.3117, 0.8835], ["In", 0.6764, 0.981, 0.7705], ["O", 0.9044, 0.4145, 0.7146], ["O", 0.8443, 0.1635, 0.6028], ["O", 0.9089, 0.1163, 0.8745], ["O", 0.9681, 0.7157, 0.6913], ["Si", 0.9338, 0.8764, 0.7801], ["In", 0.57, 0.8026, 0.6781], ["Si", 0.1574, 0.6604, 0.9547], ["O", 0.1392, 0.5481, 0.6597], ["O", 0.9524, 0.891, 0.7457], ["O", 0.1654, 0.8309, 0.6023], ["O", 0.8047, 0.3784, 0.8244], ["In", 0.4705, 0.2569, 0.7359], ["O", 0.8344, 0.0637, 0.7356], ["In", 0.9322, 0.105, 0.8281], ["O", 0.3538, 0.0427, 0.7205], ["Si", 0.307, 0.8091, 0.9079], ["O", 0.1925, 0.331, 0.6916], ["O", 0.7521, 0.1637, 0.7913], ["Si", 0.1658, 0.4144, 0.8502], ["Si", 0.5631, 0.8924, 0.6222], ["O", 0.5409, 0.5137, 0.7984], ["O", 0.6683, 0.353, 0.9667], ["O", 0.2729, 0.9581, 0.8383], ["Si", 0.5929, 0.8345, 0.8309], ["O", 0.5104, 0.9852, 0.6033], ["O", 0.231, 0.9062, 0.6573], ["Si", 0.64, 0.3932, 0.8895], ["O", 0.7005, 0.3703, 0.6027], ["O", 0.4351, 0.5923, 0.6912], ["In", 0.2901, 0.1592, 0.861], ["O", 0.8074, 0.639, 0.965], ["O", 0.1831, 0.3003, 0.8739], ["In", 0.135, 0.9726, 0.6293], ["O", 0.5874, 0.6744, 0.7505], ["O", 0.0094, 0.0388, 0.9641], ["O", 0.0045, 0.7334, 0.8428], ["O", 0.081, 0.0247, 0.8416], ["O", 0.1951, 0.3425, 0.6025], ["O", 0.304, 0.9557, 0.9133], ["O", 0.07, 0.4742, 0.8647], ["Si", 0.7532, 0.313, 0.795], ["O", 0.4775, 0.9166, 0.7522], ["O", 0.0143, 0.5213, 0.9675], ["O", 0.8321, 0.6551, 0.5997]]}, "structure_after_r2scan": {"lattice_angstrom": [[9.228, 5.328, 0.0], [-9.228, 5.328, 0.0], [0.0, 0.0, 48.25]], "sites_fractional": [["Si", 0.0008, 0.5023, 0.5672], ["Si", 0.1675, 0.8307, 0.5683], ["Si", 0.0, 0.9997, 0.5673], ["Si", 0.1716, 0.3355, 0.5684], ["Si", 0.331, 0.6646, 0.5672], ["Si", 0.3345, 0.1695, 0.5689], ["Si", 0.4996, 0.4996, 0.5675], ["Si", 0.6646, 0.8323, 0.5669], ["Si", 0.5048, 0.9971, 0.5693], ["Si", 0.6713, 0.3365, 0.5682], ["Si", 0.8343, 0.6661, 0.5666], ["Si", 0.8369, 0.1686, 0.5689], ["C", 0.166, 0.6668, 0.5542], ["C", 0.3368, 0.0017, 0.5574], ["C", 0.1681, 0.167, 0.5551], ["C", 0.3347, 0.4998, 0.5543], ["C", 0.4992, 0.8325, 0.5542], ["C", 0.5021, 0.3328, 0.5555], ["C", 0.6669, 0.6664, 0.5553], ["C", 0.8335, 0.0001, 0.555], ["C", 0.6682, 0.1672, 0.5563], ["C", 0.8342, 0.4999, 0.5534], ["C", 0.0019, 0.8339, 0.555], ["C", 0.0041, 0.3354, 0.556], ["Si", 0.1661, 0.6666, 0.5156], ["Si", 0.3343, 0.0006, 0.5166], ["Si", 0.1671, 0.167, 0.5159], ["Si", 0.3333, 0.4998, 0.5156], ["Si", 0.4997, 0.8334, 0.5157], ["Si", 0.5002, 0.3328, 0.516], ["Si", 0.6662, 0.6663, 0.5158], ["Si", 0.8333, 0.0002, 0.5159], ["Si", 0.6667, 0.1666, 0.5164], ["Si", 0.8334, 0.4997, 0.5152], ["Si", 0.0005, 0.8332, 0.5158], ["Si", 0.0011, 0.3338, 0.5162], ["C", 0.1667, 0.5, 0.5028], ["C", 0.3333, 0.8333, 0.5028], ["C", 0.1667, 1.0, 0.5028], ["C", 0.3333, 0.3333, 0.5028], ["C", 0.5, 0.6667, 0.5028], ["C", 0.5, 0.1667, 0.5028], ["C", 0.6667, 0.5, 0.5028], ["C", 0.8333, 0.8333, 0.5028], ["C", 0.6667, 1.0, 0.5028], ["C", 0.8333, 0.3333, 0.5028], ["C", 0.0, 0.6667, 0.5028], ["C", 0.0, 0.1667, 0.5028], ["Si", 0.1667, 0.5, 0.4636], ["Si", 0.3333, 0.8333, 0.4636], ["Si", 0.1667, 1.0, 0.4636], ["Si", 0.3333, 0.3333, 0.4636], ["Si", 0.5, 0.6667, 0.4636], ["Si", 0.5, 0.1667, 0.4636], ["Si", 0.6667, 0.5, 0.4636], ["Si", 0.8333, 0.8333, 0.4636], ["Si", 0.6667, 1.0, 0.4636], ["Si", 0.8333, 0.3333, 0.4636], ["Si", 0.0, 0.6667, 0.4636], ["Si", 0.0, 0.1667, 0.4636], ["C", 0.1667, 0.6667, 0.4505], ["C", 0.3333, 0.0, 0.4505], ["C", 0.1667, 0.1667, 0.4505], ["C", 0.3333, 0.5, 0.4505], ["C", 0.5, 0.8333, 0.4505], ["C", 0.5, 0.3333, 0.4505], ["C", 0.6667, 0.6667, 0.4505], ["C", 0.8333, 0.0, 0.4505], ["C", 0.6667, 0.1667, 0.4505], ["C", 0.8333, 0.5, 0.4505], ["C", 0.0, 0.8333, 0.4505], ["C", 0.0, 0.3333, 0.4505], ["Si", 0.1667, 0.6667, 0.4114], ["Si", 0.3333, 0.0, 0.4114], ["Si", 0.1667, 0.1667, 0.4114], ["Si", 0.3333, 0.5, 0.4114], ["Si", 0.5, 0.8333, 0.4114], ["Si", 0.5, 0.3333, 0.4114], ["Si", 0.6667, 0.6667, 0.4114], ["Si", 0.8333, 0.0, 0.4114], ["Si", 0.6667, 0.1667, 0.4114], ["Si", 0.8333, 0.5, 0.4114], ["Si", 0.0, 0.8333, 0.4114], ["Si", 0.0, 0.3333, 0.4114], ["C", 1.0, 0.5, 0.3985], ["C", 0.1667, 0.8333, 0.3985], ["C", 0.0, 0.0, 0.3985], ["C", 0.1667, 0.3333, 0.3985], ["C", 0.3333, 0.6667, 0.3985], ["C", 0.3333, 0.1667, 0.3985], ["C", 0.5, 0.5, 0.3985], ["C", 0.6667, 0.8333, 0.3985], ["C", 0.5, 1.0, 0.3985], ["C", 0.6667, 0.3333, 0.3985], ["C", 0.8333, 0.6667, 0.3985], ["C", 0.8333, 0.1667, 0.3985], ["Si", 1.0, 0.5, 0.3592], ["Si", 0.1667, 0.8333, 0.3592], ["Si", 0.0, 0.0, 0.3592], ["Si", 0.1667, 0.3333, 0.3592], ["Si", 0.3333, 0.6667, 0.3592], ["Si", 0.3333, 0.1667, 0.3592], ["Si", 0.5, 0.5, 0.3592], ["Si", 0.6667, 0.8333, 0.3592], ["Si", 0.5, 1.0, 0.3592], ["Si", 0.6667, 0.3333, 0.3592], ["Si", 0.8333, 0.6667, 0.3592], ["Si", 0.8333, 0.1667, 0.3592], ["C", 0.1667, 0.6667, 0.3462], ["C", 0.3333, 0.0, 0.3462], ["C", 0.1667, 0.1667, 0.3462], ["C", 0.3333, 0.5, 0.3462], ["C", 0.5, 0.8333, 0.3462], ["C", 0.5, 0.3333, 0.3462], ["C", 0.6667, 0.6667, 0.3462], ["C", 0.8333, 0.0, 0.3462], ["C", 0.6667, 0.1667, 0.3462], ["C", 0.8333, 0.5, 0.3462], ["C", 0.0, 0.8333, 0.3462], ["C", 0.0, 0.3333, 0.3462], ["H", 0.1667, 0.6667, 0.324], ["H", 0.3333, 0.0, 0.324], ["H", 0.1667, 0.1667, 0.324], ["H", 0.3333, 0.5, 0.324], ["H", 0.5, 0.8333, 0.324], ["H", 0.5, 0.3333, 0.324], ["H", 0.6667, 0.6667, 0.324], ["H", 0.8333, 0.0, 0.324], ["H", 0.6667, 0.1667, 0.324], ["H", 0.8333, 0.5, 0.324], ["H", 0.0, 0.8333, 0.324], ["H", 0.0, 0.3333, 0.324], ["Si", 0.9977, 0.5, 0.0017], ["Si", 0.1656, 0.8313, 0.0009], ["Si", 0.9992, 0.0039, 0.9996], ["Si", 0.1656, 0.333, 0.0013], ["Si", 0.3285, 0.6651, 0.0014], ["Si", 0.3309, 0.1648, 0.9993], ["Si", 0.5011, 0.4976, 0.9991], ["Si", 0.6607, 0.8335, 0.9984], ["Si", 0.5003, 0.9974, 0.9988], ["Si", 0.6645, 0.3321, 0.0005], ["Si", 0.8275, 0.6617, 0.9987], ["Si", 0.8352, 0.1684, 0.0009], ["C", 0.1637, 0.6664, 0.0148], ["C", 0.3333, 0.9986, 0.0122], ["C", 0.1656, 0.1658, 0.0136], ["C", 0.3346, 0.4996, 0.0121], ["C", 0.4968, 0.8315, 0.0131], ["C", 0.4972, 0.3308, 0.0132], ["C", 0.6651, 0.6683, 0.0119], ["C", 0.8304, 0.9979, 0.0126], ["C", 0.666, 0.1656, 0.0121], ["C", 0.8312, 0.4994, 0.0135], ["C", 0.9969, 0.8331, 0.0107], ["C", 0.9997, 0.335, 0.0141], ["Si", 0.1663, 0.6669, 0.053], ["Si", 0.3338, 0.9997, 0.0518], ["Si", 0.1665, 0.1663, 0.0523], ["Si", 0.3341, 0.4998, 0.0519], ["Si", 0.4995, 0.833, 0.052], ["Si", 0.4991, 0.3327, 0.052], ["Si", 0.6663, 0.6672, 0.0515], ["Si", 0.8327, 0.9991, 0.0519], ["Si", 0.6664, 0.1664, 0.0518], ["Si", 0.8328, 0.5, 0.0523], ["Si", 0.9989, 0.8332, 0.0515], ["Si", 0.9998, 0.3337, 0.0527], ["C", 0.1667, 0.5, 0.0651], ["C", 0.3333, 0.8333, 0.0651], ["C", 0.1667, 1.0, 0.0651], ["C", 0.3333, 0.3333, 0.0651], ["C", 0.5, 0.6667, 0.0651], ["C", 0.5, 0.1667, 0.0651], ["C", 0.6667, 0.5, 0.0651], ["C", 0.8333, 0.8333, 0.0651], ["C", 0.6667, 1.0, 0.0651], ["C", 0.8333, 0.3333, 0.0651], ["C", 0.0, 0.6667, 0.0651], ["C", 0.0, 0.1667, 0.0651], ["Si", 0.1667, 0.5, 0.1044], ["Si", 0.3333, 0.8333, 0.1044], ["Si", 0.1667, 1.0, 0.1044], ["Si", 0.3333, 0.3333, 0.1044], ["Si", 0.5, 0.6667, 0.1044], ["Si", 0.5, 0.1667, 0.1044], ["Si", 0.6667, 0.5, 0.1044], ["Si", 0.8333, 0.8333, 0.1044], ["Si", 0.6667, 1.0, 0.1044], ["Si", 0.8333, 0.3333, 0.1044], ["Si", 0.0, 0.6667, 0.1044], ["Si", 0.0, 0.1667, 0.1044], ["C", 0.1667, 0.6667, 0.1174], ["C", 0.3333, 0.0, 0.1174], ["C", 0.1667, 0.1667, 0.1174], ["C", 0.3333, 0.5, 0.1174], ["C", 0.5, 0.8333, 0.1174], ["C", 0.5, 0.3333, 0.1174], ["C", 0.6667, 0.6667, 0.1174], ["C", 0.8333, 0.0, 0.1174], ["C", 0.6667, 0.1667, 0.1174], ["C", 0.8333, 0.5, 0.1174], ["C", 0.0, 0.8333, 0.1174], ["C", 0.0, 0.3333, 0.1174], ["Si", 0.1667, 0.6667, 0.1566], ["Si", 0.3333, 0.0, 0.1566], ["Si", 0.1667, 0.1667, 0.1566], ["Si", 0.3333, 0.5, 0.1566], ["Si", 0.5, 0.8333, 0.1566], ["Si", 0.5, 0.3333, 0.1566], ["Si", 0.6667, 0.6667, 0.1566], ["Si", 0.8333, 0.0, 0.1566], ["Si", 0.6667, 0.1667, 0.1566], ["Si", 0.8333, 0.5, 0.1566], ["Si", 0.0, 0.8333, 0.1566], ["Si", 0.0, 0.3333, 0.1566], ["C", 1.0, 0.5, 0.1695], ["C", 0.1667, 0.8333, 0.1695], ["C", 0.0, 0.0, 0.1695], ["C", 0.1667, 0.3333, 0.1695], ["C", 0.3333, 0.6667, 0.1695], ["C", 0.3333, 0.1667, 0.1695], ["C", 0.5, 0.5, 0.1695], ["C", 0.6667, 0.8333, 0.1695], ["C", 0.5, 1.0, 0.1695], ["C", 0.6667, 0.3333, 0.1695], ["C", 0.8333, 0.6667, 0.1695], ["C", 0.8333, 0.1667, 0.1695], ["Si", 1.0, 0.5, 0.2087], ["Si", 0.1667, 0.8333, 0.2087], ["Si", 0.0, 0.0, 0.2087], ["Si", 0.1667, 0.3333, 0.2087], ["Si", 0.3333, 0.6667, 0.2087], ["Si", 0.3333, 0.1667, 0.2087], ["Si", 0.5, 0.5, 0.2087], ["Si", 0.6667, 0.8333, 0.2087], ["Si", 0.5, 1.0, 0.2087], ["Si", 0.6667, 0.3333, 0.2087], ["Si", 0.8333, 0.6667, 0.2087], ["Si", 0.8333, 0.1667, 0.2087], ["C", 0.1667, 0.6667, 0.2218], ["C", 0.3333, 0.0, 0.2218], ["C", 0.1667, 0.1667, 0.2218], ["C", 0.3333, 0.5, 0.2218], ["C", 0.5, 0.8333, 0.2218], ["C", 0.5, 0.3333, 0.2218], ["C", 0.6667, 0.6667, 0.2218], ["C", 0.8333, 0.0, 0.2218], ["C", 0.6667, 0.1667, 0.2218], ["C", 0.8333, 0.5, 0.2218], ["C", 0.0, 0.8333, 0.2218], ["C", 0.0, 0.3333, 0.2218], ["H", 0.1667, 0.6667, 0.244], ["H", 0.3333, 0.0, 0.244], ["H", 0.1667, 0.1667, 0.244], ["H", 0.3333, 0.5, 0.244], ["H", 0.5, 0.8333, 0.244], ["H", 0.5, 0.3333, 0.244], ["H", 0.6667, 0.6667, 0.244], ["H", 0.8333, 0.0, 0.244], ["H", 0.6667, 0.1667, 0.244], ["H", 0.8333, 0.5, 0.244], ["H", 0.0, 0.8333, 0.244], ["H", 0.0, 0.3333, 0.244], ["Si", 0.0477, 0.1476, 0.8932], ["O", 0.6539, 0.8309, 0.6009], ["O", 0.3679, 0.2465, 0.768], ["O", 0.5975, 0.7589, 0.7965], ["O", 0.462, 0.3485, 0.7008], ["Si", 0.0918, 0.8536, 0.8312], ["O", 0.8862, 0.9598, 0.7898], ["Si", 0.3856, 0.8813, 0.8517], ["O", 0.4586, 0.7819, 0.6437], ["O", 0.6981, 0.6211, 0.6723], ["Si", 0.3717, 0.405, 0.6824], ["In", 0.1728, 0.8915, 0.6963], ["O", 0.857, 0.3984, 0.77], ["O", 0.4469, 0.8036, 0.9237], ["O", 0.3298, 0.19, 0.6043], ["O", 0.6449, 0.843, 0.9646], ["In", 0.2378, 0.7138, 0.6328], ["O", 0.3199, 0.6567, 0.5999], ["O", 0.5922, 0.2624, 0.7883], ["O", 0.3243, 0.4936, 0.8442], ["O", 0.5528, 0.9297, 0.6983], ["O", 0.1631, 0.665, 0.922], ["O", 0.936, 0.8306, 0.6502], ["O", 0.5099, 0.0292, 0.8648], ["O", 0.1051, 0.1264, 0.6514], ["O", 0.7035, 0.4533, 0.734], ["O", 0.4816, 0.4794, 0.6013], ["Si", 0.3422, 0.3461, 0.6163], ["Si", 0.0725, 0.1626, 0.6823], ["In", 0.5054, 0.4795, 0.8484], ["O", 0.262, 0.7557, 0.7124], ["O", 0.6148, 0.6997, 0.849], ["O", 0.5111, 0.9906, 0.9651], ["In", 0.9027, 0.4873, 0.8564], ["O", 0.7102, 0.9697, 0.8361], ["O", 0.4005, 0.2572, 0.827], ["In", 0.7575, 0.1184, 0.7057], ["O", 0.0768, 0.2784, 0.8237], ["O", 0.6707, 0.207, 0.7316], ["Si", 0.6621, 0.4848, 0.9523], ["O", 0.861, 0.1746, 0.9674], ["In", 0.9151, 0.087, 0.6301], ["O", 0.7632, 0.8197, 0.7069], ["Si", 0.9011, 0.9368, 0.7243], ["O", 0.0678, 0.8524, 0.7973], ["In", 0.0844, 0.5592, 0.695], ["O", 0.2991, 0.6596, 0.968], ["O", 0.3049, 0.7586, 0.8754], ["Si", 0.8397, 0.5106, 0.6136], ["Si", 0.4225, 0.893, 0.7218], ["O", 0.5228, 0.4923, 0.9653], ["Si", 0.0045, 0.1829, 0.954], ["O", 0.6582, 0.4636, 0.9197], ["Si", 0.4655, 0.3004, 0.7959], ["O", 0.7935, 0.682, 0.7841], ["O", 0.9223, 0.1636, 0.6786], ["Si", 0.8007, 0.3778, 0.7388], ["O", 0.369, 0.3709, 0.6491], ["O", 0.0487, 0.0277, 0.7036], ["O", 0.6952, 0.4907, 0.8652], ["O", 0.6991, 0.03, 0.9222], ["In", 0.7092, 0.0946, 0.8818], ["O", 0.1209, 0.0487, 0.9012], ["O", 0.9838, 0.5106, 0.6013], ["O", 0.1474, 0.319, 0.9677], ["Si", 0.8661, 0.6756, 0.6646], ["In", 0.2086, 0.0143, 0.9368], ["O", 0.7085, 0.9684, 0.646], ["In", 0.6345, 0.5784, 0.7145], ["O", 0.7414, 0.3058, 0.8885], ["O", 0.001, 0.9993, 0.6012], ["O", 0.4372, 0.8084, 0.8284], ["O", 0.1609, 0.8105, 0.966], ["O", 0.0201, 0.2086, 0.9218], ["Si", 0.58, 0.9202, 0.943], ["O", 0.3252, 0.1589, 0.9659], ["O", 0.8599, 0.5405, 0.6464], ["Si", 0.6224, 0.6309, 0.7817], ["O", 0.4581, 0.2805, 0.8852], ["In", 0.6845, 0.9555, 0.7713], ["O", 0.9217, 0.3955, 0.7162], ["O", 0.8408, 0.1732, 0.6023], ["O", 0.9011, 0.0854, 0.8753], ["O", 0.9741, 0.6903, 0.6916], ["Si", 0.9325, 0.843, 0.7806], ["In", 0.5978, 0.7783, 0.6747], ["Si", 0.1569, 0.6568, 0.9549], ["O", 0.1473, 0.5405, 0.6581], ["O", 0.964, 0.8688, 0.7467], ["O", 0.1677, 0.8257, 0.6023], ["O", 0.8033, 0.3503, 0.8252], ["In", 0.4797, 0.2327, 0.7352], ["O", 0.8473, 0.0448, 0.7365], ["In", 0.9294, 0.0707, 0.829], ["O", 0.3692, 0.0191, 0.7188], ["Si", 0.3104, 0.7978, 0.9076], ["O", 0.2028, 0.3145, 0.6931], ["O", 0.7585, 0.1409, 0.7908], ["Si", 0.1573, 0.3812, 0.8501], ["Si", 0.579, 0.8935, 0.6221], ["O", 0.5388, 0.4812, 0.7994], ["O", 0.6664, 0.3481, 0.9669], ["O", 0.2689, 0.927, 0.8389], ["Si", 0.5881, 0.8042, 0.8302], ["O", 0.5182, 0.9818, 0.6037], ["O", 0.2412, 0.8985, 0.6564], ["Si", 0.6328, 0.3723, 0.8904], ["O", 0.6966, 0.3633, 0.6023], ["O", 0.4442, 0.5749, 0.6909], ["In", 0.2854, 0.1268, 0.8625], ["O", 0.8046, 0.6335, 0.9648], ["O", 0.1765, 0.2671, 0.8734], ["In", 0.1308, 0.9589, 0.6292], ["O", 0.5729, 0.6288, 0.7507], ["O", 0.008, 0.0329, 0.9646], ["O", 0.0011, 0.7012, 0.8452], ["O", 0.0759, 0.9909, 0.8425], ["O", 0.1938, 0.3341, 0.6029], ["O", 0.3082, 0.9469, 0.9108], ["O", 0.0618, 0.4392, 0.8653], ["Si", 0.7563, 0.2878, 0.7953], ["O", 0.4908, 0.8945, 0.7511], ["O", 0.0132, 0.5197, 0.9676], ["O", 0.8331, 0.6484, 0.6003]]}, "definitions": "The barrier for holes is the channel's valence edge less the insulator's, and that for electrons is the insulator's conduction edge less the channel's. By our own rule, the glass's valence edge passes over one filled level for every 20 anions, which in oxides usually puts it 0.2 to 0.7 eV under the highest, and with nitrogen can put it further. Its conduction edge passes over up to as many empty levels that are spread over fewer than ten atoms.", "run_times": ["r²SCAN and HSE06 on the channel's crystal (8 atoms): 8 s on 16 vCPUs (Intel Xeon).", "melt, quench and vibrations of the glass with PET-MAD, 6 runs (112 atoms): 920 to 2,417 s each on 4 vCPUs (AMD EPYC, Intel Xeon).", "r²SCAN relaxation of the glass in the DFT code, 6 runs (112 atoms): 175 to 340 s each on 16 vCPUs (AMD EPYC, Intel Xeon).", "levels of the glass in the DFT code, once with HSE06 and twice with dielectric-dependent PBE0, 6 runs (112 atoms): 229 to 602 s each on 16 vCPUs (AMD EPYC, Intel Xeon).", "melt and quench of the insulator on the channel with PET-MAD, 10 runs (292 atoms): 1,297 to 2,616 s each on 16 vCPUs (AMD EPYC).", "r²SCAN relaxation of the stack in the DFT code, 10 runs (388 atoms): 229 to 1,146 s each on 16 vCPUs (AMD EPYC, Intel Xeon)."]}